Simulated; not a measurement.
{"material": "Cu(111) on ZnF₂(110) (rutile structure)", "family": "metal films on oxides and halides", "design": {"metal": "Cu(111)", "substrate": "ZnF2(110)"}, "interface": "Cu(111) on ZnF₂(110) (rutile structure)", "metal_structure": "fcc", "model": "A clean film on a clean face, at 0 K. It is strained to a common cell with at least six of its atoms to a layer, and never to a smaller one or a multiple of that, even where the two lattices match, so it usually meets the face at many different sites. The work of adhesion is the work to part them, or twice the metal's surface energy if that is less. The contact angle follows from it by the Young–Dupré equation.", "method": "r²SCAN+rVV10 with PAW at 450 eV, in the DFT code. The learned potential PET-MAD searched for the face's reconstruction and the film's placing, and DFT relaxed the lowest that it found, with the ceramic's lower half held and the film's outer layers rigid. There is no dipole correction. Each material's crystal and surface energy, and an insulator's band edges, were calculated once beforehand, and aren't among this design's timed runs.", "check_against_measurements": {"summary": "The work of adhesion was compared with published wetting, mostly read at second hand (Harding 1970, Ogino 1973, Li 1992, Gladkikh 2015, and others). Nearly all is of liquid drops, whose works were divided by 0.78, the median ratio of the liquids' measured tensions to the calculated surface energies. On 46 pairs, changes were 0.73 J/m² off, against 0.84 for predicting none, but changes of substrate alone were no better than predicting none, and Fe, Co and Ni on silica came out about 1 J/m² too low. So the least change is supported only for a change of metal. A single contact angle, fitted to all pairs, does better, at 0.60. Pairs that reacted in the laboratory were left out, though some are allowed here, such as Ti on MgO. The angle was not scored, and the height and the barrier are unchecked. Three pairs that were found later, on Y₂O₃ and BaTiO₃, were missed by 0.4 to 0.6 J/m², and leave those figures nearly as they are. Only 16 of the listed crystals were compared, so the rest are unchecked, as are films of Sb, Bi and compounds.", "properties": {"work of adhesion": {"bar": "missed, with an error in a change of 0.73 J/m² where at most 0.45 was allowed, and 73% of signs right where 80% were needed", "least_change_taken_as_resolved": "0.8 J/m²"}}, "failed": {"a work of adhesion's change between two substrates": "an error in a change of 0.68 J/m², against a bar of 0.45 and 0.60 for predicting no change"}}, "work_of_adhesion_J_per_m2": 0.7, "work_to_part_J_per_m2": 0.7, "work_to_part_before_sides_relax_J_per_m2": 1.0, "work_to_part_by_PET_MAD_J_per_m2": 0.53, "given_back_as_sides_relax_J_per_m2": {"film": 0.03, "ceramic": 0.27}, "contact_angle_degrees": 128, "metal_surface_energy_J_per_m2": 1.85, "ceramic_surface_energy_mean_of_both_faces_J_per_m2": 0.74, "first_layer_above_highest_ceramic_atom_angstrom": 1.89, "first_layer_to_nearest_ceramic_atom": {"Cu–F": {"least_angstrom": 2.01, "mean_angstrom": 2.73, "film_atoms": 15, "film_atoms_near_the_least": 5, "near_means_within_angstrom": 0.35}, "Cu–Zn": {"least_angstrom": 3.11, "mean_angstrom": 3.3, "film_atoms": 15, "film_atoms_near_the_least": 14, "near_means_within_angstrom": 0.35}}, "in_the_top_angstrom_of_a_cell_of_the_bare_face": "1 F", "area_angstrom2": 82.6, "film_principal_strains": [0.0124, -0.0092], "angle_as_laid_between_film_shortest_in_plane_bond_and_face_shortest_repeat_degrees": 0.0, "k_mesh": [3, 3, 1], "electron_barrier_with_HSE06_edges_eV": 1.38, "ceramic_HSE06_gap_on_its_mesh_eV": 6.19, "barrier_range_over_the_middle_atoms_eV": 0.98, "barrier_definition": "The bulk's HSE06 conduction edge, lined up on the electrostatic potential at the slab's middle atoms, less the slab's r²SCAN+rVV10 Fermi level. The range is the span of those atoms' line-ups. That span is between single sites of a thin, relaxed slab, and isn't the mean's error. In 173 test designs the innermost atoms alone moved the mean by at most about 0.25 eV.", "bulk_HSE06_and_r2SCAN_edges_seconds_on_16_CPUs": 20, "crystals": ["ZnF₂ is indexed in P42/mnm, with a = 4.683 Å, c = 3.118 Å, as DFT relaxed it. It started from the Crystallography Open Database's entry 2103615, which PET-MAD relaxed first."], "structure_relaxed_by_PET_MAD": {"cell_angstrom": [[-6.623, 6.237, 0.0], [-6.623, -6.237, 0.0], [0.0, 0.0, 28.395]], "elements": ["F", "F", "F", "F", "F", "F", "F", "F", "F", "F", "F", "F", "Zn", "Zn", "Zn", "Zn", "Zn", "Zn", "Zn", "Zn", "F", "F", "F", "F", "F", "F", "F", "F", "F", "F", "F", "F", "F", "F", "F", "F", "Zn", "Zn", "Zn", "Zn", "Zn", "Zn", "Zn", "Zn", "F", "F", "F", "F", "F", "F", "F", "F", "F", "F", "F", "F", "F", "F", "F", "F", "Zn", "Zn", "Zn", "Zn", "Zn", "Zn", "Zn", "Zn", "F", "F", "F", "F", "Cu", "Cu", "Cu", "Cu", "Cu", "Cu", "Cu", "Cu", "Cu", "Cu", "Cu", "Cu", "Cu", "Cu", "Cu", "Cu", "Cu", "Cu", "Cu", "Cu", "Cu", "Cu", "Cu", "Cu", "Cu", "Cu", "Cu", "Cu", "Cu", "Cu", "Cu", "Cu", "Cu", "Cu", "Cu", "Cu", "Cu", "Cu", "Cu", "Cu", "Cu", "Cu", "Cu", "Cu", "Cu", "Cu", "Cu", "Cu", "Cu", "Cu", "Cu", "Cu", "Cu", "Cu", "Cu", "Cu", "Cu", "Cu", "Cu", "Cu"], "positions_angstrom": [[-3.312, 3.115, 5.5], [-3.312, -0.003, 5.5], [-9.934, -0.003, 5.5], [-9.934, 3.115, 5.5], [-5.395, 4.676, 6.632], [-5.395, 1.558, 6.632], [-5.395, -4.679, 6.632], [-5.395, -1.56, 6.632], [-7.851, -1.56, 6.632], [-7.851, -4.679, 6.632], [-7.851, 1.558, 6.632], [-7.851, 4.676, 6.632], [-6.623, -3.12, 6.827], [-6.623, 6.236, 6.827], [-6.623, -0.001, 6.827], [-6.623, 3.117, 6.827], [-9.934, -1.562, 6.641], [-3.312, 1.556, 6.641], [-9.934, 1.556, 6.641], [-3.312, -1.562, 6.641], [-3.311, 3.117, 8.071], [-3.311, -0.001, 8.071], [-9.934, -0.001, 8.071], [-9.934, 3.117, 8.071], [-6.623, -3.119, 8.789], [-0.0, -0.0, 8.789], [-6.623, -0.0, 8.789], [-6.623, 3.118, 8.789], [-8.628, -1.559, 10.085], [-2.005, 1.559, 10.085], [-8.628, 1.559, 10.085], [-2.005, -1.559, 10.085], [-11.24, -1.559, 10.085], [-4.617, 1.559, 10.085], [-11.24, 1.559, 10.085], [-4.617, -1.559, 10.085], [-3.311, 3.118, 10.085], [-3.311, 0.0, 10.085], [-9.934, 0.0, 10.085], [-3.311, -3.118, 10.085], [-6.623, -1.559, 10.085], [-6.623, -4.678, 10.085], [-6.623, 1.559, 10.085], [-6.623, 4.678, 10.085], [-6.622, -3.119, 11.461], [-6.626, 6.236, 11.456], [-6.626, -0.001, 11.456], [-6.63, 3.118, 11.462], [-3.31, 3.119, 12.114], [-3.31, -0.01, 12.128], [-9.932, 0.011, 12.128], [-3.309, -3.118, 12.139], [-5.366, 4.671, 13.588], [-5.366, 1.564, 13.589], [-5.348, -4.685, 13.584], [-5.348, -1.555, 13.584], [-7.878, -1.565, 13.598], [-7.879, -4.672, 13.599], [-7.898, 1.553, 13.594], [-7.898, 4.683, 13.594], [-6.61, -3.119, 13.438], [0.0, -0.0, 13.426], [-6.622, -0.0, 13.425], [-6.634, 3.118, 13.439], [-9.933, -1.56, 13.386], [-3.31, 1.562, 13.386], [-9.934, 1.562, 13.43], [-3.311, -1.559, 13.43], [-3.312, 3.119, 14.663], [-3.315, 0.045, 14.692], [-9.938, -0.045, 14.694], [-3.318, -3.119, 14.73], [-16.553, 0.59, 16.724], [-14.309, -0.631, 16.752], [-18.788, 4.37, 16.748], [-16.551, 3.121, 16.714], [-18.798, -0.628, 16.756], [-16.553, -1.892, 16.792], [-14.3, -3.115, 16.758], [-18.788, 1.872, 16.748], [-20.942, -1.864, 16.744], [-18.803, -3.115, 16.76], [-16.553, -4.338, 16.792], [-20.931, 0.638, 16.752], [-14.319, 1.871, 16.744], [-18.798, -5.603, 16.756], [-23.176, -0.584, 16.723], [-17.299, 1.871, 18.752], [-15.113, 0.626, 18.773], [-12.891, -0.621, 18.804], [-17.299, 4.372, 18.752], [-19.513, 0.626, 18.804], [-17.312, -0.621, 18.78], [-15.102, -1.868, 18.794], [-19.504, 3.121, 18.805], [-21.736, -0.621, 18.773], [-19.524, -1.868, 18.806], [-17.323, -3.115, 18.806], [-21.725, 1.874, 18.794], [-21.736, -3.116, 18.77], [-19.524, -4.364, 18.806], [-17.312, -5.61, 18.78], [-18.071, 3.122, 20.839], [-15.864, 1.874, 20.839], [-13.656, 0.627, 20.839], [-11.449, -0.62, 20.839], [-20.279, 1.874, 20.839], [-18.071, 0.627, 20.839], [-15.864, -0.62, 20.839], [-13.656, -1.868, 20.839], [-22.486, 0.627, 20.839], [-20.279, -0.62, 20.839], [-18.071, -1.868, 20.839], [-15.864, -3.115, 20.839], [-22.486, -1.868, 20.839], [-20.279, -3.115, 20.839], [-18.071, -4.363, 20.839], [-16.6, 0.627, 22.895], [-14.392, -0.62, 22.895], [-18.807, 4.369, 22.895], [-16.6, 3.122, 22.895], [-18.807, -0.62, 22.895], [-16.6, -1.868, 22.895], [-14.392, -3.115, 22.895], [-18.807, 1.874, 22.895], [-21.015, -1.868, 22.895], [-18.807, -3.115, 22.895], [-16.6, -4.363, 22.895], [-21.015, 0.627, 22.895], [-14.392, 1.874, 22.895], [-18.807, -5.61, 22.895], [-23.222, -0.62, 22.895]]}, "structure_relaxed_by_DFT": {"cell_angstrom": [[-6.623, 6.237, 0.0], [-6.623, -6.237, 0.0], [0.0, 0.0, 28.395]], "elements": ["F", "F", "F", "F", "F", "F", "F", "F", "F", "F", "F", "F", "Zn", "Zn", "Zn", "Zn", "Zn", "Zn", "Zn", "Zn", "F", "F", "F", "F", "F", "F", "F", "F", "F", "F", "F", "F", "F", "F", "F", "F", "Zn", "Zn", "Zn", "Zn", "Zn", "Zn", "Zn", "Zn", "F", "F", "F", "F", "F", "F", "F", "F", "F", "F", "F", "F", "F", "F", "F", "F", "Zn", "Zn", "Zn", "Zn", "Zn", "Zn", "Zn", "Zn", "F", "F", "F", "F", "Cu", "Cu", "Cu", "Cu", "Cu", "Cu", "Cu", "Cu", "Cu", "Cu", "Cu", "Cu", "Cu", "Cu", "Cu", "Cu", "Cu", "Cu", "Cu", "Cu", "Cu", "Cu", "Cu", "Cu", "Cu", "Cu", "Cu", "Cu", "Cu", "Cu", "Cu", "Cu", "Cu", "Cu", "Cu", "Cu", "Cu", "Cu", "Cu", "Cu", "Cu", "Cu", "Cu", "Cu", "Cu", "Cu", "Cu", "Cu", "Cu", "Cu", "Cu", "Cu", "Cu", "Cu", "Cu", "Cu", "Cu", "Cu", "Cu", "Cu"], "positions_angstrom": [[-3.312, 3.115, 5.5], [-3.312, -0.003, 5.5], [-9.934, -0.003, 5.5], [-9.934, 3.115, 5.5], [-5.395, 4.676, 6.632], [-5.395, 1.558, 6.632], [-5.395, -4.679, 6.632], [-5.395, -1.56, 6.632], [-7.851, -1.56, 6.632], [-7.851, -4.679, 6.632], [-7.851, 1.558, 6.632], [-7.851, 4.676, 6.632], [-6.623, -3.12, 6.827], [-6.623, 6.236, 6.827], [-6.623, -0.001, 6.827], [-6.623, 3.117, 6.827], [-9.934, -1.562, 6.641], [-3.312, 1.556, 6.641], [-9.934, 1.556, 6.641], [-3.312, -1.562, 6.641], [-3.311, 3.117, 8.071], [-3.311, -0.001, 8.071], [-9.934, -0.001, 8.071], [-9.934, 3.117, 8.071], [-6.623, -3.119, 8.789], [-0.0, -0.0, 8.789], [-6.623, -0.0, 8.789], [-6.623, 3.118, 8.789], [-8.628, -1.559, 10.085], [-2.005, 1.559, 10.085], [-8.628, 1.559, 10.085], [-2.005, -1.559, 10.085], [-11.24, -1.559, 10.085], [-4.617, 1.559, 10.085], [-11.24, 1.559, 10.085], [-4.617, -1.559, 10.085], [-3.311, 3.118, 10.085], [-3.311, 0.0, 10.085], [-9.934, 0.0, 10.085], [-3.311, -3.118, 10.085], [-6.623, -1.559, 10.085], [-6.623, -4.678, 10.085], [-6.623, 1.559, 10.085], [-6.623, 4.678, 10.085], [-6.622, -3.118, 11.434], [-6.624, 6.238, 11.431], [-6.624, 0.0, 11.431], [-6.625, 3.119, 11.435], [-3.31, 3.119, 12.042], [-3.311, -0.011, 12.053], [-9.934, 0.012, 12.052], [-3.312, -3.118, 12.065], [-5.342, 4.678, 13.434], [-5.342, 1.562, 13.434], [-5.331, -4.679, 13.436], [-5.331, -1.554, 13.437], [-7.904, -1.559, 13.439], [-7.905, -4.675, 13.439], [-7.917, 1.557, 13.437], [-7.917, 4.682, 13.438], [-6.617, -3.117, 13.542], [-0.0, 0.001, 13.526], [-6.623, 0.002, 13.526], [-6.629, 3.12, 13.545], [-9.934, -1.558, 13.298], [-3.312, 1.559, 13.298], [-9.935, 1.564, 13.337], [-3.312, -1.562, 13.338], [-3.316, 3.119, 14.538], [-3.316, 0.03, 14.57], [-9.939, -0.029, 14.57], [-3.317, -3.119, 14.62], [-16.548, 0.606, 16.554], [-14.301, -0.626, 16.474], [-18.79, 4.371, 16.483], [-16.547, 3.122, 16.551], [-18.798, -0.623, 16.49], [-16.548, -1.882, 16.589], [-14.292, -3.114, 16.473], [-18.791, 1.873, 16.482], [-20.933, -1.865, 16.469], [-18.805, -3.114, 16.49], [-16.548, -4.347, 16.588], [-20.924, 0.633, 16.474], [-14.31, 1.872, 16.469], [-18.798, -5.606, 16.489], [-23.171, -0.598, 16.554], [-17.31, 1.871, 18.532], [-15.092, 0.628, 18.528], [-12.885, -0.62, 18.552], [-17.31, 4.373, 18.533], [-19.508, 0.628, 18.552], [-17.32, -0.623, 18.548], [-15.085, -1.868, 18.538], [-19.502, 3.122, 18.551], [-21.715, -0.62, 18.528], [-19.516, -1.867, 18.554], [-17.329, -3.115, 18.561], [-21.708, 1.875, 18.538], [-21.716, -3.115, 18.527], [-19.516, -4.363, 18.554], [-17.32, -5.606, 18.548], [-18.067, 3.122, 20.59], [-15.859, 1.875, 20.59], [-13.652, 0.627, 20.59], [-11.444, -0.62, 20.59], [-20.274, 1.875, 20.59], [-18.067, 0.627, 20.59], [-15.859, -0.62, 20.59], [-13.652, -1.868, 20.59], [-22.482, 0.627, 20.59], [-20.274, -0.62, 20.59], [-18.067, -1.868, 20.59], [-15.859, -3.115, 20.59], [-22.482, -1.868, 20.59], [-20.274, -3.115, 20.59], [-18.067, -4.362, 20.59], [-16.595, 0.627, 22.645], [-14.388, -0.62, 22.645], [-18.803, 4.369, 22.645], [-16.595, 3.122, 22.645], [-18.803, -0.62, 22.645], [-16.595, -1.868, 22.645], [-14.388, -3.115, 22.645], [-18.803, 1.875, 22.645], [-21.01, -1.868, 22.645], [-18.803, -3.115, 22.645], [-16.595, -4.362, 22.645], [-21.01, 0.627, 22.645], [-14.388, 1.875, 22.645], [-18.803, -5.61, 22.645], [-23.218, -0.62, 22.645]]}, "run_times": ["search of a film's placings with PET-MAD (132 atoms): 61 s on 16 vCPUs (AMD EPYC).", "r²SCAN+rVV10 relaxation of a slab, 5 runs (60 to 132 atoms): 40 to 393 s each on 16 vCPUs (AMD EPYC).", "r²SCAN+rVV10 levels of a slab (132 atoms): 106 s on 16 vCPUs (AMD EPYC)."]}